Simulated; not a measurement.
{"formula": "Ca2SiO4", "space_group": "P2_1/c", "property": "Seebeck coefficient against doping and temperature", "of": {"carriers": "electrons"}, "method": {"name": "Boltzmann equation at a constant relaxation time, on HSE06's bands with spin–orbit coupling, as our own script fitted them to its levels and r²SCAN's", "program": "The DFT code and BoltzTraP2 26.3.1", "known_error": "In our only tests with gaps over 1 eV in r²SCAN, on three oxides and TiCoSb, whose gaps reach 2.2 eV, it fell short of all 14 measured coefficients, typically by a third. Our checks add no k-points between the lines that a note describes, so a value can occasionally be off by several times what they show, above all where many bands cross near an edge, as in a supercell."}, "notes": ["Each mass is that of one parabolic band with as many electrons and the same conductivity or Seebeck coefficient.", "The values without an axis are for grains of all orientations side by side. In so low a symmetry the axes are the conductivity's principal ones, which are found anew at each doping and temperature.", "While one sign of carrier conducts, the coefficient depends on how the relaxation time changes with energy, and not on its length. The second set of values has scattering in proportion to the density of states, which in doped crystals missed measurements by more, nearly always falling short, and sometimes had the wrong sign.", "The highest power factor is sought among the dopings of 10¹⁷ to 10²¹ per cm³ that give the coefficient the carriers' own sign, and leave the Fermi level within 0.5 eV of the gap.", "Doping only moves the Fermi level in the static crystal's bands, which is crude at 10²¹ per cm³. Phonon drag and polarons are left out, and whether the crystal can be so doped or so heated isn't calculated.", "The remaining notes are on the crystal's structure and ground state.", "A real form can lie above another if it is made at high pressure or temperature. DFT can also misrank two forms, as r²SCAN puts rutile above anatase, and hcp Co above bcc.", "The gap in r²SCAN is typically 20 to 30% too narrow, by our tests."], "values": {"net_doping_per_cm3": [1e+18, 1e+19, 1e+20, 1e+21], "seebeck_coefficient_microvolt_per_K": {"300 K": [-404, -212, -69, null], "600 K": [-494, -299, -126, null], "900 K": [-549, -352, -169, null]}, "seebeck_coefficient_with_scattering_by_density_of_states_microvolt_per_K": {"300 K": [-362, -173, -44, null], "600 K": [-447, -252, -88, null], "900 K": [-498, -302, -125, null]}, "seebeck_coefficient_by_axis_microvolt_per_K": {"best conducting": {"300 K": [-405, -213, -70, null], "600 K": [-495, -300, -127, null], "900 K": [-550, -353, -169, null]}, "second": {"300 K": [null, null, -69, null], "600 K": [-495, -299, -126, null], "900 K": [-549, -352, -168, null]}, "third": {"300 K": [-404, -212, -68, null], "600 K": [-493, -298, -125, null], "900 K": [-548, -352, -169, null]}}, "conductivity_over_relaxation_time_1e18_per_ohm_m_s": {"300 K": [0.055, 0.55, 5.2, null], "600 K": [0.054, 0.53, 5.1, null], "900 K": [0.052, 0.52, 5.0, null]}, "conductivity_over_relaxation_time_by_axis_1e18_per_ohm_m_s": {"best conducting": {"300 K": [0.057, 0.57, 5.4, null], "600 K": [0.056, 0.55, 5.4, null], "900 K": [0.054, 0.54, 5.3, null]}, "second": {"300 K": [null, null, 5.2, null], "600 K": [0.053, 0.53, 5.1, null], "900 K": [0.052, 0.51, 5.0, null]}, "third": {"300 K": [0.054, 0.54, 5.1, null], "600 K": [0.052, 0.52, 4.9, null], "900 K": [0.05, 0.5, 4.8, null]}}, "fermi_level_above_the_conduction_band_bottom_eV": {"300 K": [-0.06, 0.01, 0.15, null], "600 K": [-0.17, -0.04, 0.13, null], "900 K": [-0.3, -0.12, 0.11, null]}, "conductivity_mass_in_electron_masses": {"300 K": [0.51, 0.51, 0.54, null], "600 K": [0.53, 0.53, 0.55, null], "900 K": [0.54, 0.54, 0.56, null]}, "seebeck_mass_in_electron_masses": {"300 K": [0.5, 0.5, 0.51, null], "600 K": [0.5, 0.5, 0.52, null], "900 K": [0.51, 0.51, 0.52, null]}, "highest_power_factor_over_relaxation_time_1e10_W_per_m_K2_s": {"300 K": 2.9, "600 K": 8.1, "900 K": 15}, "doping_at_that_power_factor_per_cm3": {"300 K": 3e+19, "600 K": 9e+19, "900 K": 2e+20}, "seebeck_coefficient_at_that_power_factor_microvolt_per_K": {"300 K": -134, "600 K": -131, "900 K": -130}, "gap_of_these_bands_eV": 6.13}, "structure": {"cell": {"a": 8.336, "b": 9.636, "c": 9.965, "beta": 97.06}, "sites": [["Ca", "4e", 0.1234, 0.0491, 0.2904], ["Ca", "4e", 0.1716, 0.0788, 0.9284], ["Ca", "4e", 0.3206, 0.0745, 0.5965], ["Ca", "4e", 0.3996, 0.7171, 0.5624], ["Si", "4e", 0.0199, 0.7042, 0.9299], ["Si", "4e", 0.4519, 0.0691, 0.1934], ["O", "4e", 0.0659, 0.1217, 0.7042], ["O", "4e", 0.0393, 0.6304, 0.4019], ["O", "4e", 0.1136, 0.1926, 0.4627], ["O", "4e", 0.1912, 0.6275, -0.0174], ["O", "4e", 0.2868, -0.0139, 0.1337], ["O", "4e", 0.4006, 0.0355, 0.8308], ["O", "4e", 0.4508, 0.0905, 0.3572], ["O", "4e", 0.4611, 0.217, 0.1172]], "relaxed_in": "r²SCAN", "starting_structure": "a measured one from the Crystallography Open Database"}, "ground_state": {"method": "r²SCAN", "program": "dft", "energy_above_hull_meV_per_atom": 16, "magnetic_order": "none"}, "notes_on_the_results": {"notes": ["The bands are r²SCAN's, corrected by a fit to HSE06's own levels at 34 k-points. Near the edges the fit misses a point that is left out of it by about 2 meV, on average.", "The bands have a gap of 6.13 eV, against a gap of 5.06 eV in r²SCAN with spin–orbit coupling.", "Within 0.3 eV of their bottom, the conduction bands have minima at Γ (one valley).", "The sums count the calculated bands' states within 1.2 eV of the band edges, with BoltzTraP2's limit on the Fermi function's argument (fd._FD_XMAX) set to 60. For the second set, our script finds the mean squared velocity at each energy in bins of 0.005 meV, on up to eight randomly shifted k-meshes.", "BoltzTraP2 interpolated the bands from 296 k-points that symmetry leaves distinct, and misses further points near the edges by about 2 meV. The crystal's lattice planes lie up to 9.9 Å apart, so each k-point near a band edge was put on a line of 12 across the zone, at right angles to those planes. As a check, the sums were repeated with lines of half as many, and with a Fourier series that is smoother from one line to the next, each time with other random shifts. That changes the given tables of Seebeck coefficients and conductivities by 5% or less, with a coefficient's size taken as at least 86 μV/K and at most 500. Any that it changes by over 5%, or doesn't give, is null, as is an axis's coefficient wherever its conductivity is. So is any mass or power factor that rests on one, or itself changes by over 10%, or whose best doping isn't settled.", "A Seebeck coefficient is also null where the Fermi level would lie over 0.5 eV beyond the gap, which wasn't calculated.", "The remaining notes are on the crystal's structure and ground state.", "The crystal lies 16 meV per atom above another structure of this formula, a measured one (COD 9014595) in space group Pnma."]}, "run_times": {"this_property": ["r²SCAN+SOC single point with band energies, 6 runs (56 atoms, 12 k-points): from 38 s (bands at 4 k-points) to 3.6 min (bands at 34 k-points) on 16 vCPUs, summing to 11 min.", "Gaussian-process model of a hybrid's correction to the bands, 3 runs: 1 to 2 s each on 4 vCPUs (AMD EPYC), summing to 4 s.", "HSE06+SOC single point with band energies, 5 runs (56 atoms, 6 k-points, bands at 6 k-points, light settings): 5.1 to 12 min each on 32 vCPUs (Intel Xeon), summing to 41 min.", "r²SCAN+SOC single point with band energies, 5 runs (56 atoms, 12 k-points): from 5.0 min (bands at 41 k-points) to 7.4 min (bands at 42 k-points) on 16 vCPUs (Intel Xeon), summing to 29 min.", "BoltzTraP2, band interpolation and Boltzmann transport, 3 runs (56 atoms, 38 bands): from 21 s to 41 s (both of those: 296 irreducible k-points) on 4 vCPUs (AMD EPYC), summing to 99 s.", "BoltzTraP2, band interpolation and search for valleys (56 atoms, 38 bands, 94 irreducible k-points): 3 s on 4 vCPUs (AMD EPYC).", "Together these used 33 vCPU-hours."]}}